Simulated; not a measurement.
{"material": "Cd₀.₆₂₅Mg₀.₃₇₅S₀.₇₅Te₀.₂₅/InAs₀.₅P₀.₅ on InP(110)", "family": "junctions between semiconductors of different families", "design": {"substrate": "InP", "face": "110", "first": "Cd0.625Mg0.375S0.75Te0.25", "second": "InAs0.5P0.5"}, "junction": "Cd₀.₆₂₅Mg₀.₃₇₅S₀.₇₅Te₀.₂₅/InAs₀.₅P₀.₅ on InP(110)", "substrate": "InP", "face": "110", "method": "VASP. Each layer is strained to the substrate's lattice and relaxed in r²SCAN+rVV10. Its band edges are HSE06's, plus the shift that spin–orbit coupling gives the valence edge in r²SCAN. A superlattice of the two, relaxed in r²SCAN, lines them up. An alloy's conduction edge is the centre of its lowest unfolded valley. Its valence edge comes from the centre of its cell's three top levels, split again by the standard three-band formula, with its parents' calculated splitting under this strain and the cell's own strength of spin–orbit coupling.", "check_against_measurements": {"summary": "Against 14 measured junctions between families, the barrier for holes missed by 0.38 eV on average and by up to 0.75. Ten have germanium or its tin alloy as one side, six of them from one laboratory, and all ten steps came out too large in size. Only two join a III–V to a II–VI, and both came out about 0.2 eV too small. The other two, with silicon and copper chloride, came out 0.6 eV too small, and silicon-rich layers were left out of these rules after that was seen. Ten were measured on (001), where the offset depends on the interface's make-up, and all were calculated on (110). Barriers for electrons missed by 0.34 on average, their changes were no better than predicting none, and the gaps weren't scored.", "properties": {"barrier for holes": {"bar": "missed, with values 0.38 eV off on average against a bar of 0.34, though its error in a change is 0.17 where predicting no change has 0.49", "least_change_taken_as_resolved": "0.65 eV"}}, "failed": {"barrier for electrons": "an error in a change of 0.34 eV, against a bar of 0.17 and 0.33 for predicting no change"}}, "limits": "The atoms are at rest and the interfaces abrupt. Each layer is taken as coherent and uniform, whether or not it could be grown so. This method's gaps are mostly too small, by up to about 0.3 eV in cubic III–V compounds, 0.5 in cubic II–VI ones and 0.9 in ZnO, so it can close a narrow gap that is really open. Real interfaces between families mix and dope each other, which is left out. Against the centre of the top levels in cells of 256 atoms, in r²SCAN without spin–orbit coupling, an alloy's valence edge was mostly within 0.04 eV, but up to 0.12 too low in alloys of very unlike anions, whose highest, partly localised level lay up to 0.18 above it. The small cell also mixes the valleys, so the conduction edge can lie 0.3 eV above the cell's lowest level, and is then uncertain by about 0.1.", "definition": "A barrier is the step in energy that a carrier meets in passing from the first layer into the second, as the mean of the superlattice's two interfaces. For electrons it is the second layer's conduction edge less the first's, and for holes the first layer's valence edge less the second's.", "barriers_eV": {"HSE06": {"electrons": -0.296, "holes": -0.816}, "HSE06 with spin–orbit coupling": {"electrons": -0.296, "holes": -0.731}}, "alignment_as_calculated": "of type I, with both carriers in the second layer, though its smaller barrier is near enough to zero for the method's error to change the type", "first_layer": {"material": "Cd0.625Mg0.375S0.75Te0.25", "cell": "one special quasirandom structure of 32 atoms", "unstrained_a_by_Vegards_law_A": 5.961, "mean_strain_in_plane_percent": -1.27, "strain_along_growth_axis_percent": 1.1, "mean_tensile_stress_in_plane_GPa": -0.9, "mean_bond_lengths_A": {"Cd–S": 2.551, "Cd–Te": 2.765, "Mg–S": 2.457, "Mg–Te": 2.732}, "band_gap_eV": {"HSE06": 2.026, "HSE06 with spin–orbit coupling": 1.887}, "HSE06_valleys_above_conduction_edge_eV": {"Γ": [0.0], "X": [1.62, 1.63, 1.52], "L": [1.7, 1.71, 1.58, 1.57], "Δ": [1.76, 1.76, 1.65]}, "splitting_of_top_two_valence_bands_from_its_parents_under_this_strain_eV": 0.075, "small_cells_own_highest_level_above_the_valence_edge_eV": 0.341, "structure_before_relaxing": {"cell_A": [[8.323, 0.0, 0.0], [0.0, 11.77, 0.0], [0.0, 0.0, 8.495]], "symbols": ["Cd", "S", "Cd", "S", "Cd", "Te", "Cd", "S", "Cd", "S", "Cd", "S", "Cd", "Te", "Mg", "Te", "Cd", "S", "Cd", "S", "Cd", "S", "Mg", "S", "Mg", "S", "Mg", "S", "Mg", "S", "Mg", "Te"], "positions_A": [[0.0, 0.0, 1.062], [0.0, 1.471, 3.186], [2.081, 2.942, 3.186], [2.081, 4.414, 1.062], [0.0, 0.0, 5.31], [0.0, 1.471, 7.433], [2.081, 2.942, 7.433], [2.081, 4.414, 5.31], [0.0, 5.885, 1.062], [0.0, 7.356, 3.186], [2.081, 8.828, 3.186], [2.081, 10.299, 1.062], [0.0, 5.885, 5.31], [0.0, 7.356, 7.433], [2.081, 8.828, 7.433], [2.081, 10.299, 5.31], [4.161, 0.0, 1.062], [4.161, 1.471, 3.186], [6.242, 2.942, 3.186], [6.242, 4.414, 1.062], [4.161, 0.0, 5.31], [4.161, 1.471, 7.433], [6.242, 2.942, 7.433], [6.242, 4.414, 5.31], [4.161, 5.885, 1.062], [4.161, 7.356, 3.186], [6.242, 8.828, 3.186], [6.242, 10.299, 1.062], [4.161, 5.885, 5.31], [4.161, 7.356, 7.433], [6.242, 8.828, 7.433], [6.242, 10.299, 5.31]]}, "structure_after_relaxing": {"cell_A": [[8.323, 0.0, 0.0], [0.0, 11.77, 0.0], [0.0, 0.0, 8.523]], "symbols": ["Cd", "S", "Cd", "S", "Cd", "Te", "Cd", "S", "Cd", "S", "Cd", "S", "Cd", "Te", "Mg", "Te", "Cd", "S", "Cd", "S", "Cd", "S", "Mg", "S", "Mg", "S", "Mg", "S", "Mg", "S", "Mg", "Te"], "positions_A": [[0.001, -0.16, 1.177], [-0.001, 1.574, 3.093], [2.113, 2.999, 3.197], [2.184, 4.464, 1.124], [-0.019, 0.161, 5.175], [-0.037, 1.6, 7.529], [2.231, 3.172, 7.455], [2.189, 4.501, 5.269], [-0.029, 5.68, 1.164], [-0.061, 7.277, 3.138], [2.116, 8.631, 3.084], [2.16, 10.237, 1.089], [-0.028, 5.786, 5.205], [0.0, 7.345, 7.495], [2.308, 8.773, 7.672], [2.138, 10.226, 5.352], [4.181, 0.051, 1.084], [4.165, 1.532, 3.146], [6.212, 3.012, 3.19], [6.112, 4.4, 1.054], [4.195, 0.309, 5.351], [4.226, 1.593, 7.536], [6.066, 3.177, 7.457], [6.116, 4.433, 5.329], [4.164, 5.858, 1.081], [4.222, 7.178, 3.139], [6.197, 8.612, 2.985], [6.177, 10.195, 1.108], [4.172, 5.969, 5.303], [4.179, 7.214, 7.514], [6.03, 8.816, 7.622], [6.191, 10.165, 5.248]]}}, "second_layer": {"material": "InAs0.5P0.5", "cell": "one special quasirandom structure of 32 atoms", "unstrained_a_by_Vegards_law_A": 5.986, "mean_strain_in_plane_percent": -1.69, "strain_along_growth_axis_percent": 1.25, "mean_tensile_stress_in_plane_GPa": -2.1, "mean_bond_lengths_A": {"In–As": 2.608, "In–P": 2.541}, "band_gap_eV": {"HSE06": 0.914, "HSE06 with spin–orbit coupling": 0.86}, "HSE06_valleys_above_conduction_edge_eV": {"Γ": [0.0], "L": [1.07, 1.07, 0.8, 0.8], "X": [1.23, 1.23, 1.06], "Δ": [1.3, 1.3, 1.13]}, "splitting_of_top_two_valence_bands_from_its_parents_under_this_strain_eV": 0.093, "small_cells_own_highest_level_above_the_valence_edge_eV": 0.002, "structure_before_relaxing": {"cell_A": [[8.323, 0.0, 0.0], [0.0, 11.77, 0.0], [0.0, 0.0, 8.552]], "symbols": ["In", "As", "In", "As", "In", "As", "In", "As", "In", "P", "In", "As", "In", "As", "In", "P", "In", "P", "In", "As", "In", "As", "In", "P", "In", "P", "In", "P", "In", "P", "In", "P"], "positions_A": [[0.0, 0.0, 1.069], [0.0, 1.471, 3.207], [2.081, 2.942, 3.207], [2.081, 4.414, 1.069], [0.0, 0.0, 5.345], [0.0, 1.471, 7.483], [2.081, 2.942, 7.483], [2.081, 4.414, 5.345], [0.0, 5.885, 1.069], [0.0, 7.356, 3.207], [2.081, 8.828, 3.207], [2.081, 10.299, 1.069], [0.0, 5.885, 5.345], [0.0, 7.356, 7.483], [2.081, 8.828, 7.483], [2.081, 10.299, 5.345], [4.161, 0.0, 1.069], [4.161, 1.471, 3.207], [6.242, 2.942, 3.207], [6.242, 4.414, 1.069], [4.161, 0.0, 5.345], [4.161, 1.471, 7.483], [6.242, 2.942, 7.483], [6.242, 4.414, 5.345], [4.161, 5.885, 1.069], [4.161, 7.356, 3.207], [6.242, 8.828, 3.207], [6.242, 10.299, 1.069], [4.161, 5.885, 5.345], [4.161, 7.356, 7.483], [6.242, 8.828, 7.483], [6.242, 10.299, 5.345]]}, "structure_after_relaxing": {"cell_A": [[8.323, 0.0, 0.0], [0.0, 11.77, 0.0], [0.0, 0.0, 8.571]], "symbols": ["In", "As", "In", "As", "In", "As", "In", "As", "In", "P", "In", "As", "In", "As", "In", "P", "In", "P", "In", "As", "In", "As", "In", "P", "In", "P", "In", "P", "In", "P", "In", "P"], "positions_A": [[-0.049, -0.035, 1.072], [-0.015, 1.434, 3.229], [2.129, 2.91, 3.217], [2.097, 4.424, 1.088], [-0.002, -0.083, 5.354], [-0.017, 1.431, 7.484], [2.083, 2.958, 7.499], [2.095, 4.427, 5.342], [-0.003, 5.951, 1.123], [-0.016, 7.372, 3.23], [2.083, 8.797, 3.262], [2.095, 10.257, 1.085], [-0.047, 5.905, 5.307], [-0.014, 7.363, 7.486], [2.128, 8.843, 7.45], [2.097, 10.262, 5.341], [4.208, 0.012, 1.121], [4.179, 1.431, 3.23], [6.196, 2.959, 3.264], [6.226, 4.417, 1.085], [4.165, -0.035, 5.309], [4.177, 1.425, 7.486], [6.238, 3.006, 7.449], [6.225, 4.427, 5.34], [4.165, 5.999, 1.072], [4.176, 7.366, 3.228], [6.238, 8.844, 3.217], [6.225, 10.254, 1.086], [4.206, 5.953, 5.355], [4.178, 7.364, 7.485], [6.197, 8.889, 7.499], [6.227, 10.257, 5.343]]}}, "superlattice_before_relaxing": {"cell_A": [[8.323, 0.0, 0.0], [0.0, 11.77, 0.0], [0.0, 0.0, 34.188]], "symbols": ["Cd", "S", "Cd", "S", "Cd", "Te", "Cd", "S", "Cd", "S", "Cd", "S", "Cd", "Te", "Mg", "Te", "Cd", "S", "Cd", "S", "Cd", "S", "Mg", "S", "Mg", "S", "Mg", "S", "Mg", "S", "Mg", "Te", "Cd", "S", "Cd", "S", "Cd", "Te", "Cd", "S", "Cd", "S", "Cd", "S", "Cd", "Te", "Mg", "Te", "Cd", "S", "Cd", "S", "Cd", "S", "Mg", "S", "Mg", "S", "Mg", "S", "Mg", "S", "Mg", "Te", "In", "As", "In", "As", "In", "As", "In", "As", "In", "P", "In", "As", "In", "As", "In", "P", "In", "P", "In", "As", "In", "As", "In", "P", "In", "P", "In", "P", "In", "P", "In", "P", "In", "As", "In", "As", "In", "As", "In", "As", "In", "P", "In", "As", "In", "As", "In", "P", "In", "P", "In", "As", "In", "As", "In", "P", "In", "P", "In", "P", "In", "P", "In", "P"], "positions_A": [[0.001, 11.61, 1.177], [8.322, 1.574, 3.093], [2.113, 2.999, 3.197], [2.184, 4.464, 1.124], [8.304, 0.161, 5.175], [8.285, 1.6, 7.529], [2.231, 3.172, 7.455], [2.189, 4.501, 5.269], [8.294, 5.68, 1.164], [8.261, 7.277, 3.138], [2.116, 8.631, 3.084], [2.16, 10.237, 1.089], [8.295, 5.786, 5.205], [0.0, 7.345, 7.495], [2.308, 8.773, 7.672], [2.138, 10.226, 5.352], [4.181, 0.051, 1.084], [4.165, 1.532, 3.146], [6.212, 3.012, 3.19], [6.112, 4.4, 1.054], [4.195, 0.309, 5.351], [4.226, 1.593, 7.536], [6.066, 3.177, 7.457], [6.116, 4.433, 5.329], [4.164, 5.858, 1.081], [4.222, 7.178, 3.139], [6.197, 8.612, 2.985], [6.177, 10.195, 1.108], [4.172, 5.969, 5.303], [4.179, 7.214, 7.514], [6.03, 8.816, 7.622], [6.191, 10.165, 5.248], [0.001, 11.61, 9.7], [8.322, 1.574, 11.616], [2.113, 2.999, 11.72], [2.184, 4.464, 9.647], [8.304, 0.161, 13.698], [8.285, 1.6, 16.052], [2.231, 3.172, 15.978], [2.189, 4.501, 13.792], [8.294, 5.68, 9.687], [8.261, 7.277, 11.661], [2.116, 8.631, 11.607], [2.16, 10.237, 9.612], [8.295, 5.786, 13.728], [0.0, 7.345, 16.018], [2.308, 8.773, 16.195], [2.138, 10.226, 13.875], [4.181, 0.051, 9.607], [4.165, 1.532, 11.669], [6.212, 3.012, 11.713], [6.112, 4.4, 9.577], [4.195, 0.309, 13.874], [4.226, 1.593, 16.059], [6.066, 3.177, 15.98], [6.116, 4.433, 13.852], [4.164, 5.858, 9.604], [4.222, 7.178, 11.662], [6.197, 8.612, 11.508], [6.177, 10.195, 9.631], [4.172, 5.969, 13.826], [4.179, 7.214, 16.037], [6.03, 8.816, 16.145], [6.191, 10.165, 13.771], [8.274, 11.735, 18.118], [8.308, 1.434, 20.275], [2.129, 2.91, 20.263], [2.097, 4.424, 18.134], [8.321, 11.687, 22.4], [8.306, 1.431, 24.53], [2.083, 2.958, 24.545], [2.095, 4.427, 22.388], [8.32, 5.951, 18.169], [8.307, 7.372, 20.276], [2.083, 8.797, 20.308], [2.095, 10.257, 18.131], [8.276, 5.905, 22.353], [8.309, 7.363, 24.532], [2.128, 8.843, 24.496], [2.097, 10.262, 22.387], [4.208, 0.012, 18.167], [4.179, 1.431, 20.276], [6.196, 2.959, 20.31], [6.226, 4.417, 18.131], [4.165, 11.735, 22.355], [4.177, 1.425, 24.532], [6.238, 3.006, 24.494], [6.225, 4.427, 22.386], [4.165, 5.999, 18.118], [4.176, 7.366, 20.274], [6.238, 8.844, 20.263], [6.225, 10.254, 18.132], [4.206, 5.953, 22.401], [4.178, 7.364, 24.531], [6.197, 8.889, 24.545], [6.227, 10.257, 22.389], [8.274, 11.735, 26.69], [8.308, 1.434, 28.846], [2.129, 2.91, 28.834], [2.097, 4.424, 26.705], [8.321, 11.687, 30.971], [8.306, 1.431, 33.101], [2.083, 2.958, 33.116], [2.095, 4.427, 30.959], [8.32, 5.951, 26.74], [8.307, 7.372, 28.847], [2.083, 8.797, 28.879], [2.095, 10.257, 26.702], [8.276, 5.905, 30.924], [8.309, 7.363, 33.103], [2.128, 8.843, 33.067], [2.097, 10.262, 30.958], [4.208, 0.012, 26.738], [4.179, 1.431, 28.847], [6.196, 2.959, 28.881], [6.226, 4.417, 26.703], [4.165, 11.735, 30.926], [4.177, 1.425, 33.103], [6.238, 3.006, 33.066], [6.225, 4.427, 30.958], [4.165, 5.999, 26.689], [4.176, 7.366, 28.845], [6.238, 8.844, 28.834], [6.225, 10.254, 26.703], [4.206, 5.953, 30.972], [4.178, 7.364, 33.102], [6.197, 8.889, 33.116], [6.227, 10.257, 30.961]]}, "superlattice_after_relaxing": {"cell_A": [[8.323, 0.0, 0.0], [0.0, 11.77, 0.0], [0.0, 0.0, 34.188]], "symbols": ["Cd", "S", "Cd", "S", "Cd", "Te", "Cd", "S", "Cd", "S", "Cd", "S", "Cd", "Te", "Mg", "Te", "Cd", "S", "Cd", "S", "Cd", "S", "Mg", "S", "Mg", "S", "Mg", "S", "Mg", "S", "Mg", "Te", "Cd", "S", "Cd", "S", "Cd", "Te", "Cd", "S", "Cd", "S", "Cd", "S", "Cd", "Te", "Mg", "Te", "Cd", "S", "Cd", "S", "Cd", "S", "Mg", "S", "Mg", "S", "Mg", "S", "Mg", "S", "Mg", "Te", "In", "As", "In", "As", "In", "As", "In", "As", "In", "P", "In", "As", "In", "As", "In", "P", "In", "P", "In", "As", "In", "As", "In", "P", "In", "P", "In", "P", "In", "P", "In", "P", "In", "As", "In", "As", "In", "As", "In", "As", "In", "P", "In", "As", "In", "As", "In", "P", "In", "P", "In", "As", "In", "As", "In", "P", "In", "P", "In", "P", "In", "P", "In", "P"], "positions_A": [[-0.014, 11.663, 1.104], [8.316, 1.538, 3.084], [2.107, 2.949, 3.155], [2.142, 4.393, 1.037], [8.289, 0.065, 5.124], [8.266, 1.525, 7.469], [2.221, 3.082, 7.405], [2.196, 4.434, 5.234], [8.32, 5.797, 0.945], [8.271, 7.169, 3.085], [2.118, 8.519, 3.01], [2.088, 10.169, 1.055], [8.294, 5.699, 5.159], [-0.002, 7.272, 7.443], [2.294, 8.715, 7.593], [2.137, 10.146, 5.267], [4.177, -0.09, 1.123], [4.162, 1.478, 3.143], [6.209, 2.961, 3.155], [6.176, 4.387, 1.018], [4.195, 0.23, 5.332], [4.225, 1.514, 7.514], [6.05, 3.11, 7.418], [6.108, 4.366, 5.304], [4.161, 5.794, 1.035], [4.228, 7.072, 3.117], [6.218, 8.488, 2.932], [6.234, 10.122, 1.102], [4.175, 5.893, 5.284], [4.169, 7.16, 7.471], [6.034, 8.74, 7.573], [6.177, 10.069, 5.184], [-0.007, 11.533, 9.63], [8.316, 1.493, 11.554], [2.111, 2.917, 11.646], [2.193, 4.398, 9.586], [8.285, 0.051, 13.619], [8.28, 1.566, 15.933], [2.233, 3.17, 15.95], [2.195, 4.424, 13.715], [8.298, 5.608, 9.636], [8.264, 7.184, 11.633], [2.118, 8.538, 11.518], [2.151, 10.157, 9.537], [8.297, 5.689, 13.707], [-0.013, 7.288, 15.995], [2.309, 8.699, 16.093], [2.128, 10.137, 13.781], [4.18, -0.041, 9.573], [4.158, 1.437, 11.643], [6.2, 2.922, 11.629], [6.106, 4.342, 9.519], [4.19, 0.208, 13.855], [4.212, 1.524, 16.041], [6.039, 3.123, 15.881], [6.11, 4.355, 13.764], [4.166, 5.806, 9.55], [4.233, 7.104, 11.611], [6.215, 8.524, 11.458], [6.178, 10.103, 9.585], [4.177, 5.877, 13.761], [4.195, 7.177, 15.962], [6.03, 8.787, 16.138], [6.179, 10.063, 13.722], [8.286, 11.669, 18.215], [8.31, 1.494, 20.295], [2.135, 2.974, 20.298], [2.134, 4.48, 18.179], [8.327, 11.794, 22.454], [8.309, 1.528, 24.587], [2.084, 3.056, 24.595], [2.088, 4.505, 22.423], [8.3, 5.87, 18.408], [8.308, 7.494, 20.346], [2.092, 8.933, 20.345], [2.148, 10.281, 18.102], [8.279, 6.007, 22.411], [8.312, 7.449, 24.591], [2.132, 8.925, 24.554], [2.093, 10.353, 22.453], [4.207, 0.088, 18.227], [4.187, 1.509, 20.324], [6.199, 3.038, 20.345], [6.206, 4.4, 18.125], [4.166, 11.813, 22.404], [4.177, 1.521, 24.57], [6.24, 3.1, 24.542], [6.236, 4.51, 22.426], [4.204, 6.001, 18.32], [4.183, 7.496, 20.359], [6.237, 8.98, 20.319], [6.183, 10.291, 18.135], [4.206, 6.027, 22.454], [4.181, 7.443, 24.584], [6.2, 8.97, 24.602], [6.239, 10.356, 22.462], [8.275, 11.822, 26.741], [8.307, 1.515, 28.902], [2.13, 2.991, 28.891], [2.102, 4.509, 26.764], [8.323, 11.8, 31.05], [8.306, 1.469, 33.223], [2.09, 2.958, 33.114], [2.097, 4.509, 31.018], [8.322, 6.029, 26.785], [8.307, 7.463, 28.875], [2.084, 8.89, 28.935], [2.099, 10.347, 26.756], [8.278, 5.995, 30.943], [8.319, 7.413, 33.121], [2.15, 8.849, 33.052], [2.097, 10.36, 31.018], [4.208, 0.105, 26.775], [4.181, 1.517, 28.887], [6.196, 3.045, 28.94], [6.226, 4.501, 26.759], [4.162, 11.839, 30.975], [4.175, 1.438, 33.197], [6.229, 2.999, 33.06], [6.221, 4.515, 31.021], [4.168, 6.085, 26.748], [4.177, 7.454, 28.903], [6.237, 8.937, 28.882], [6.223, 10.345, 26.753], [4.201, 6.055, 31.041], [4.17, 7.357, 33.226], [6.178, 8.863, 33.054], [6.227, 10.36, 31.006]]}, "run_times": ["r²SCAN+rVV10 relaxation of a strained layer in VASP, 2 runs (32 atoms): 2,183 to 4,093 s each on 16 vCPUs (AMD EPYC, Intel Xeon).", "r²SCAN and HSE06 levels of a strained layer in VASP, 2 runs (32 atoms): 1,879 to 1,943 s each on 16 vCPUs (AMD EPYC, Intel Xeon).", "r²SCAN levels of a strained layer, without and with spin–orbit coupling, in VASP, 2 runs (32 atoms): 378 to 1,047 s each on 16 vCPUs (AMD EPYC).", "r²SCAN relaxation of the superlattice in VASP (128 atoms): 2,214 s on 60 vCPUs (AMD EPYC)."]}